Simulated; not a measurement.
{"formula": "Y3IrO6", "space_group": "R-3", "property": "band gap", "method": {"name": "HSE06, without phonons or spin–orbit coupling, but for the values that name the coupling", "program": "dft", "known_error": "We have no test on such crystals, and in our tests on nine compounds of Pd, Pt or Ir without moments, none an oxide, fluoride or chloride, HSE06 missed the measured gap by 0.3 eV on average, either way."}, "notes": ["If this gap lies between the filled and the empty d levels of Ir, excitations within that shell can absorb light far below it.", "The change that spin–orbit coupling makes to the gap is from HSE06 made self-consistent with it.", "Coordinates of k are in the reciprocal axes of the conventional cell."], "values": {"band_gap_eV": 3.85, "gap_type": "direct", "valence_top_at": "zone-boundary point k = (0.5, 0.5, 0)", "conduction_bottom_at": "zone-boundary point k = (0.5, 0.5, 0)", "least_direct_gap_eV": 3.85, "band_gap_with_spin_orbit_eV": 3.64, "least_direct_gap_with_spin_orbit_eV": 3.64}, "structure": {"cell": {"a": 9.669, "c": 9.996}, "sites": [["Y", "18f", 0.0464, 0.267, 0.1865], ["Ir", "3a", 0, 0, 0], ["Ir", "3b", 0, 0, 0.5], ["O", "18f", 0.0305, 0.197, 0.8939], ["O", "18f", 0.0366, 0.2094, 0.4017]], "relaxed_in": "r²SCAN", "starting_structure": "a calculated one from the Alexandria database"}, "ground_state": {"method": "r²SCAN", "program": "dft", "energy_above_hull_meV_per_atom": 78, "band_gap_eV": 2.46, "band_gap_with_spin_orbit_eV": 2.25, "magnetic_order": "none"}, "run_times": {"this_property": ["HSE06 single point with band energies, 2 runs (20 atoms): 19 s (3×3×3 k-mesh, bands at 1 k-point) and 32 s (54 k-points, bands at 2 k-points) on 16 vCPUs (AMD EPYC).", "HSE06+SOC single point with band energies (20 atoms, 3×3×3 k-mesh, bands at 1 k-point): 1.9 min on 32 vCPUs (AMD EPYC).", "Together these used 74 vCPU-minutes."]}}